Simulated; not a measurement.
{"formula": "RhCuB", "space_group": "Fdd2", "property": "orbital make-up of the electronic states", "method": {"name": "r²SCAN, with Löwdin's projections of the states", "program": "our DFT code", "known_error": "In our tests on 61 crystals, our DFT code and VASP agreed within 0.05 eV on a centre and 1 point on a share nine times in ten, but another choice of orbitals often changes a share by 10 to 60% of itself, and typically moves a centre by 0.1 eV, or by 0.3 for an early metal's d and 0.7 for a metal's p."}, "notes": ["Our DFT code projects the states on free atoms' orbitals, made orthogonal by Löwdin's method, and our own script averages over energy, so counts and shares are approximate.", "A shell's centre is the mean energy of the middle 80% of its filled states, over all its element's atoms, and its marks are the means around their 10% and 90% points. Its count includes its share of the bonds, so a formally empty shell has one too.", "Energies are from the Fermi level, and states are counted down to −12 eV, or −17 for B 2p. A shell may have gaps between its marks, so its centre is a mean and needn't be a level. Weight in a distant band can pull a mark far out, and the centre too.", "Densities of states are of both spins, and are converged to about 5%, except beside narrow peaks and in dips. Those at the Fermi level are averaged over about 0.1 eV, so beside a steep edge they take in its tail.", "The rest of the states lies in shells that aren't named, such as most elements' outer s, or in no orbital, as between the atoms. Most metals' empty p shells aren't projected on, so their neighbours' counts and shares take in part of that weight."], "values": {"filled_shells": {"Rh 4d": {"electrons_per_atom": 8.2, "centre_eV": -3.75, "lower_mark_eV": -6.8, "upper_mark_eV": -1.4}, "Cu 3d": {"electrons_per_atom": 9.7, "centre_eV": -3.1, "lower_mark_eV": -4.6, "upper_mark_eV": -1.9}, "B 2p": {"electrons_per_atom": 2.5, "centre_eV": -4.76, "lower_mark_eV": -6.7, "upper_mark_eV": -1.6}}, "states_at_the_fermi_level_per_eV_per_atom": 0.23, "mean_states_per_eV_per_atom_in_ranges_from_the_fermi_level": {"−1.5 to 0 eV": 0.37, "−0.3 to 0 eV": 0.22, "0 to 0.3 eV": 0.27, "0 to 1.5 eV": 0.26}, "shares_at_the_fermi_level_percent": {"Rh 4d": 42, "B 2p": 26, "Cu 3d": 10, "the rest": 22}, "states_at_the_fermi_level_per_eV_per_atom_of_its_element": {"Rh 4d": 0.29, "Cu 3d": 0.07, "B 2p": 0.18}}, "structure": {"cell": {"a": 8.515, "b": 9.864, "c": 6.472}, "sites": [["Rh", "16b", 0.0205, 0.1358, 0], ["Cu", "16b", 0.0822, 0.1166, 0.5804], ["B", "16b", 0.0561, 0.2305, 0.2752]], "relaxed_in": "r²SCAN", "starting_structure": "a calculated one from the Alexandria database"}, "ground_state": {"method": "r²SCAN", "program": "our DFT code", "energy_above_hull_meV_per_atom": 55, "magnetic_order": "none"}, "notes_on_the_results": {"notes": ["Within 1.5 eV of the Fermi level the density of states, per eV and atom and averaged over about 0.1 eV, is highest (0.87) at the lower end of that range. Within 1.5 eV of the Fermi level it is lowest (0.19) at +0.70 eV."]}, "run_times": {"this_property": ["Our DFT code, r²SCAN single point with density of states (12 atoms, 8×8×8 k-mesh, 15×15×15 k-mesh for the density of states): 62 s on 16 vCPUs (AMD EPYC)."]}}